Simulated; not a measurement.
{"formula": "TaNbZn4", "space_group": "F-43m", "property": "orbital make-up of the electronic states", "method": {"name": "r²SCAN, with Löwdin's projections of the states", "program": "our DFT code", "known_error": "In our tests on 61 crystals, our DFT code and VASP agreed within 0.05 eV on a centre and 1 point on a share nine times in ten, but another choice of orbitals often changes a share by 10 to 60% of itself, and typically moves a centre by 0.1 eV, or by 0.3 for an early metal's d and 0.7 for a metal's p."}, "notes": ["Our DFT code projects the states on free atoms' orbitals, made orthogonal by Löwdin's method, and our own script averages over energy, so counts and shares are approximate.", "A shell's centre is the mean energy of the middle 80% of its filled states, over all its element's atoms, and its marks are the means around their 10% and 90% points. Its count includes its share of the bonds, so a formally empty shell has one too.", "In our tests against measurement (in arXiv:1505.05245 and arXiv:2007.11150), r²SCAN put the d states of Zn and Cd 1.6 to 3.2 eV too high.", "Energies are from the Fermi level, and states are counted down to −17 eV. A shell may have gaps between its marks, so its centre is a mean and needn't be a level. Weight in a distant band can pull a mark far out, and the centre too.", "Densities of states are of both spins, and are converged to about 5%, except beside narrow peaks and in dips. Those at the Fermi level are averaged over about 0.1 eV, so beside a steep edge they take in its tail.", "The rest of the states lies in shells that aren't named, such as most elements' outer s, or in no orbital, as between the atoms. Most metals' empty p shells aren't projected on, so their neighbours' counts and shares take in part of that weight.", "These states are calculated without spin–orbit coupling, which would split Ta 5d."], "values": {"filled_shells": {"Ta 5d": {"electrons_per_atom": 4.5, "centre_eV": -1.6, "lower_mark_eV": -5.4, "upper_mark_eV": -0.5}, "Nb 4d": {"electrons_per_atom": 4.8, "centre_eV": -1.61, "lower_mark_eV": -5.4, "upper_mark_eV": -0.5}, "Zn 3d": {"electrons_per_atom": 9.9, "centre_eV": -7.53, "lower_mark_eV": -8.3, "upper_mark_eV": -6.9}}, "states_at_the_fermi_level_per_eV_per_atom": 0.38, "mean_states_per_eV_per_atom_in_ranges_from_the_fermi_level": {"−1.5 to 0 eV": 0.77, "−0.3 to 0 eV": 0.3, "0 to 0.3 eV": 0.48, "0 to 1.5 eV": 0.31}, "shares_at_the_fermi_level_percent": {"Nb 4d": 39, "Ta 5d": 30, "Zn 3d": 3, "the rest": 28}, "states_at_the_fermi_level_per_eV_per_atom_of_its_element": {"Ta 5d": 0.68, "Nb 4d": 0.88, "Zn 3d": 0.015}}, "structure": {"cell": {"a": 7.053}, "sites": [["Ta", "4a", 0, 0, 0], ["Nb", "4c", 0.25, 0.25, 0.25], ["Zn", "16e", 0.625, 0.625, 0.625]], "relaxed_in": "r²SCAN", "starting_structure": "a calculated one from the Alexandria database"}, "ground_state": {"method": "r²SCAN", "program": "our DFT code", "energy_above_hull_meV_per_atom": 2, "magnetic_order": "none"}, "notes_on_the_results": {"notes": ["Within 1.5 eV of the Fermi level the density of states, per eV and atom and averaged over about 0.1 eV, is highest (1.50) at −0.65 eV. It stays above half of that from −1.13 to −0.43 eV. Within 1.5 eV of the Fermi level it is lowest (0.100) at +1.00 eV."]}, "run_times": {"this_property": ["Our DFT code, r²SCAN single point with density of states (6 atoms, 9×9×9 k-mesh, 16×16×16 k-mesh for the density of states): 21 s on 4 vCPUs (AMD EPYC)."]}}